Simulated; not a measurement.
{"formula": "Cs3Ca2Br4Cl3", "space_group": "Immm", "property": "Bader charges", "method": {"name": "r²SCAN+rVV10, with Bader's analysis of the density", "program": "our DFT code", "known_error": "In our tests on over 100 crystals, our DFT code's and VASP's mean charges of an element differed by 0.01 e in the median, and by about 0.3 e at most, in perchlorates, where our DFT code's match a calculation with all the electrons."}, "notes": ["A Bader charge is not an oxidation state: in a salt it's usually smaller, and in an alloy it also counts how the atoms share the space.", "Our own script averages the atoms' charges, and gives any maximum of the density on a bond between two like atoms of a non-metal or metalloid to those atoms.", "The remaining notes are on the crystal's structure and ground state.", "The gap of a halide in r²SCAN+rVV10 is typically 25 to 35% too narrow, by our tests."], "values": {"mean_charges_e": {"Cs": 0.87, "Ca": 1.57, "Br": -0.81, "Cl": -0.83}, "mean_basin_volumes_Å3": {"Cs": 40.0, "Ca": 12.9, "Br": 43.0, "Cl": 34.3}}, "structure": {"cell": {"a": 5.362, "b": 5.638, "c": 28.581}, "sites": [["Cs", "2a", 0, 0, 0], ["Cs", "4i", 0, 0, 0.1807], ["Ca", "4i", 0, 0, 0.4053], ["Br", "4i", 0, 0, 0.3052], ["Br", "4j", 0.5, 0, 0.0915], ["Cl", "2c", 0.5, 0.5, 0], ["Cl", "4j", 0.5, 0, 0.407]], "relaxed_in": "r²SCAN+rVV10", "starting_structure": "a calculated one from the Alexandria database"}, "ground_state": {"method": "r²SCAN+rVV10", "program": "our DFT code", "energy_above_hull_meV_per_atom": 8, "magnetic_order": "none"}, "notes_on_the_results": {"notes": ["The basins leave out 3% of the cell, where the density is under 0.001 electrons per bohr³."]}, "run_times": {"this_property": ["Our DFT code, r²SCAN+rVV10 single point with Bader charges (12 atoms, 96 k-points): 69 s on 4 vCPUs (Intel Xeon)."]}}